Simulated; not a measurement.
{"formula": "MgZn2CrN4", "space_group": "Pmn2_1", "property": "effective masses", "method": {"name": "r²SCAN without spin–orbit coupling or phonons, as the bare bands' conductivity masses, averaged over each edge's carriers at 300 K", "program": "The DFT code and BoltzTraP2 26.3.1", "known_error": "We have no test on the edges of a gap that may lie between d levels, whose masses depend strongly on the functional."}, "notes": ["A carrier's mass is the harmonic mean over directions.", "The distance to the next band is the least at one k-point, among the states within 0.1 eV of the edge.", "Coordinates of k are in the reciprocal axes of the conventional cell.", "The remaining notes are on the crystal's structure and ground state.", "The gap in r²SCAN is typically 20 to 30% too narrow, by our tests."], "values": {"electron_mass_mₑ": 2.0, "electron_masses_by_direction_mₑ": {"along c": 1.3, "along a": 1.5, "along b": 12}, "electron_density_of_states_mass_mₑ": 4.4, "effective_density_of_conduction_states_at_300_K_per_cm3": 2.3e+20, "conduction_bottom_at": "zone-boundary point k = (0.5, 0, 0.5)", "distance_to_the_next_conduction_band_eV": 0.0, "hole_mass_mₑ": 1.3, "hole_masses_by_direction_mₑ": {"along b": 0.92, "along a": 1.2, "along c": 2.1}, "hole_density_of_states_mass_mₑ": 1.3, "effective_density_of_valence_states_at_300_K_per_cm3": 3.6e+19, "valence_top_at": "zone-boundary point k = (0, 0.5, 0)", "distance_to_the_next_valence_band_eV": 0.44}, "structure": {"cell": {"a": 6.428, "b": 5.511, "c": 5.2}, "sites": [["Mg", "2a", 0, 0.1554, 0], ["Zn", "4b", 0.2466, 0.3306, 0.4927], ["Cr", "2a", 0, 0.8231, 0.4938], ["N", "2a", 0, 0.1247, 0.5963], ["N", "2a", 0, 0.8127, 0.1623], ["N", "4b", 0.223, 0.6769, 0.6069]], "relaxed_in": "r²SCAN", "starting_structure": "a calculated one from the Alexandria database"}, "ground_state": {"method": "r²SCAN", "program": "dft", "energy_above_hull_meV_per_atom": 0, "magnetic_order": "none"}, "notes_on_the_results": {"notes": ["Two bands meet at the conduction bottom."]}, "run_times": {"this_property": ["r²SCAN single point with band energies, 3 runs (16 atoms, 48 k-points): from 10 s (bands at 10 k-points) to 26 s (bands at 63 k-points) on 4 vCPUs (AMD EPYC), summing to 47 s.", "r²SCAN single point with band energies, 4 runs (16 atoms, 48 k-points): from 15 s (bands at 247 k-points) to 25 s (bands at 320 k-points) on 16 vCPUs (AMD EPYC), summing to 86 s.", "BoltzTraP2, band interpolation and Boltzmann transport (16 atoms, 7 bands, 555 irreducible k-points): 42 s on 4 vCPUs (AMD EPYC).", "Together these used 29 vCPU-minutes."]}}